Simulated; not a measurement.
{"formula": "Ti2Rh2Zn", "space_group": "Immm", "property": "orbital make-up of the electronic states", "method": {"name": "r²SCAN, with Löwdin's projections of the states", "program": "our DFT code", "known_error": "In our tests on 61 crystals, our DFT code and VASP agreed within 0.05 eV on a centre and 1 point on a share nine times in ten, but another choice of orbitals often changes a share by 10 to 60% of itself, and typically moves a centre by 0.1 eV, or by 0.3 for an early metal's d and 0.7 for a metal's p."}, "notes": ["Our DFT code projects the states on free atoms' orbitals, made orthogonal by Löwdin's method, and our own script averages over energy, so counts and shares are approximate.", "A shell's centre is the mean energy of the middle 80% of its filled states, over all its element's atoms, and its marks are the means around their 10% and 90% points. Its count includes its share of the bonds, so a formally empty shell has one too.", "In our tests against measurement (in arXiv:1505.05245 and arXiv:2007.11150), r²SCAN put the d states of Zn and Cd 1.6 to 3.2 eV too high.", "Energies are from the Fermi level, and states are counted down to −12 eV, or −17 for Ti 3d and Zn 3d. A shell may have gaps between its marks, so its centre is a mean and needn't be a level. Weight in a distant band can pull a mark far out, and the centre too.", "Densities of states are of both spins, and are converged to about 5%, except beside narrow peaks and in dips. Those at the Fermi level are averaged over about 0.1 eV, so beside a steep edge they take in its tail.", "The rest of the states lies in shells that aren't named, such as most elements' outer s, or in no orbital, as between the atoms. Most metals' empty p shells aren't projected on, so their neighbours' counts and shares take in part of that weight."], "structure": {"cell": {"a": 4.2, "b": 5.415, "c": 6.783}, "sites": [["Ti", "4i", 0, 0, 0.303], ["Rh", "4g", 0, 0.2636, 0], ["Zn", "2b", 0, 0.5, 0.5]], "relaxed_in": "r²SCAN", "starting_structure": "a calculated one from the Alexandria database"}, "values": {"filled_shells": {"Ti 3d": {"electrons_per_atom": 2.9, "centre_eV": -2.16, "lower_mark_eV": -4.5, "upper_mark_eV": -0.3}, "Rh 4d": {"electrons_per_atom": 8.4, "centre_eV": -3.13, "lower_mark_eV": -4.7, "upper_mark_eV": -1.6}, "Zn 3d": {"electrons_per_atom": 9.9, "centre_eV": -7.32, "lower_mark_eV": -7.5, "upper_mark_eV": -6.8}}, "states_at_the_fermi_level_per_eV_per_atom": 0.73, "mean_states_per_eV_per_atom_in_ranges_from_the_fermi_level": {"−1.5 to 0 eV": 0.62, "−0.3 to 0 eV": 0.68, "0 to 0.3 eV": 0.71, "0 to 1.5 eV": 0.95}, "shares_at_the_fermi_level_percent": {"Ti 3d": 67, "Rh 4d": 15, "the rest": 17}, "states_at_the_fermi_level_per_eV_per_atom_of_its_element": {"Ti 3d": 1.23, "Rh 4d": 0.28, "Zn 3d": 0.015}}, "ground_state": {"method": "r²SCAN", "program": "our DFT code", "energy_above_hull_meV_per_atom": 172, "magnetic_order": "none"}, "notes_on_the_results": {"notes": ["Within 1.5 eV of the Fermi level the density of states, per eV and atom and averaged over about 0.1 eV, is highest (1.46) at +0.60 eV. Within 1.5 eV of the Fermi level it is lowest (0.38) at the lower end of that range."]}, "run_times": {"this_property": ["Our DFT code, r²SCAN single point with density of states (5 atoms, 10×10×10 k-mesh, 18×18×18 k-mesh for the density of states): 19 s on 16 vCPUs (Intel Xeon)."]}}